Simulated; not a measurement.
{"material": "amorphous Y₅₇Zr₄₃ oxide", "family": "amorphous high-κ oxides", "design": {"base": "Zr", "second": "Y", "second_percent": 57, "third": null, "third_percent": 0, "fourth": null, "fourth_percent": 0, "nitrogen": 0}, "nominal_atomic_percent": {"O": 63.17, "Y": 20.99, "Zr": 15.84}, "method": "One cell of this glass, which learned potentials quenched from the melt and DFT then relaxed. One cell's values scatter about the glass's. Springs kept the hot anions from pairing. So fast a quench leaves more disorder than a real glass has, and the composition may really crystallise or unmix. VASP then calculated the cells in r²SCAN+rVV10 at one k-point, without spin. A cell counts as relaxed if no force is over 0.15 eV/Å. A learned potential proposes how the ions follow a strain or a field, and directions in which it slides are pinned. That can leave one cell's modulus a fifth too high. The moduli are Voigt's averages, an upper bound. Neighbours are counted within 1.32 times the cation's usual distance to its three nearest anions, and their means are over the cations. The mean bond length averages each kind of bond's median. The formation energy is from the elements' crystals and molecules, whose runs had their own cutoff and k-meshes, with no correction. The electrons' responses are plain r²SCAN's. The spectrum is of independent electrons on a finer mesh, with the empty bands raised by HSE06's shift. Tauc's line is fitted where α is 30,000 to 200,000 per cm, and no gap is given where it ends well below the cells' lowest transitions. The index is at 633 nm, from ε∞ in a finite field, with that spectrum's dispersion.", "check_against_measurements": {"summary": "Against measurements on dense films and bulk glasses of oxides and oxynitrides, this method's mean error, and its root-mean-square error in a change, were: density 1% low and 5% (45 cases); Young's modulus 18% low and 21% (29 cases); index 1% high and 3% (34 cases); dielectric constant κ 3% low and 37% (76 cases); Tauc gap 13% low and 23% (31 cases, and 1 with no value). Over amorphous materials of all sorts, they were 1% high and 2% for 50 bond lengths, and 1% high and 13% for 53 coordination numbers. No formation energy or thermal conductivity was compared.", "properties": {"density": {"bar": "met", "least_change_taken_as_resolved": "12%"}, "Young's modulus": {"bar": "missed, with an error in a change of 21% (23% among films), against a bar of 11% and 64% for predicting no change", "least_change_taken_as_resolved": "26%"}, "refractive index": {"bar": "missed, with an error in a change of 4.1% among films, against a bar of 3.5% and 19% for predicting no change", "least_change_taken_as_resolved": "7%"}, "dielectric constant κ": {"bar": "missed, with an error in a change of 37% (45% among films), against a bar of 15% and 90% for predicting no change", "least_change_taken_as_resolved": "57%"}, "Tauc gap": {"bar": "missed, with an error in a change of 23%, against a bar of 9% and 39% for predicting no change", "least_change_taken_as_resolved": "26%"}, "mean bond length": {"bar": "missed, with an error in a change of 2.7% among films, against a bar of 2% and 22% for predicting no change", "least_change_taken_as_resolved": "4%"}, "mean coordination number": {"bar": "missed, with an error in a change of 13% (15% among films), against a bar of 10% and 69% for predicting no change", "least_change_taken_as_resolved": "17%"}}}, "known_limit": "In the comparison with measurements, five of nine films with much La or Zr had a calculated κ of 1.6 to 1.8 times the measured one, though two of LaLuO₃ had a third too little. So a rise in κ that comes from adding either may not be real.", "atoms_in_the_cell": {"O": 62, "Y": 20, "Zr": 16}, "density_g_per_cm3": 5.306, "youngs_modulus_gpa": 137.361, "mean_coordination": 6.361, "mean_bond_length_angstrom": 2.221, "formation_energy_ev_per_atom": -3.764, "static_dielectric_constant": 21.907, "refractive_index": 2.079, "tauc_gap_ev": 5.251, "bulk_modulus_gpa": 114.663, "shear_modulus_gpa": 52.817, "electronic_dielectric_constant": 4.185, "hse06_gap_between_levels_at_gamma_ev": 5.143, "failures": [], "structure_from_the_learned_potential": {"cubic_cell_side_angstrom": 10.988, "positions_angstrom": {"O": [[9.4, 7.819, 6.855], [9.096, 5.009, 7.4], [0.127, 5.148, 4.785], [10.921, 7.501, 1.029], [7.079, 3.004, 6.237], [7.41, 9.657, 9.764], [3.267, 5.56, 0.582], [10.316, 2.665, 5.851], [0.569, 2.356, 0.754], [0.293, 1.999, 8.638], [0.408, 5.002, 1.222], [8.062, 7.178, 9.143], [5.214, 9.175, 0.432], [8.588, 0.409, 4.941], [5.36, 5.62, 3.42], [8.138, 7.772, 0.837], [10.712, 7.828, 9.343], [2.944, 0.273, 9.864], [2.76, 10.897, 4.518], [2.179, 1.861, 6.538], [4.395, 6.899, 6.083], [4.707, 3.146, 8.174], [3.147, 5.783, 8.738], [0.238, 5.36, 9.483], [4.235, 2.612, 1.711], [2.123, 2.651, 3.517], [6.107, 0.845, 0.521], [8.591, 1.975, 1.182], [2.734, 8.045, 1.368], [7.443, 5.722, 5.167], [5.386, 7.976, 8.822], [0.732, 4.334, 7.242], [8.085, 10.544, 1.935], [8.909, 5.12, 2.443], [3.848, 9.557, 6.958], [8.617, 2.26, 8.574], [4.849, 2.533, 4.749], [10.595, 10.488, 3.151], [6.24, 3.376, 10.428], [3.774, 10.713, 2.037], [3.568, 8.069, 3.861], [1.774, 7.551, 6.908], [2.432, 5.629, 3.02], [8.485, 10.35, 7.48], [2.67, 8.408, 9.642], [9.176, 7.856, 3.447], [3.037, 3.297, 10.246], [9.881, 10.519, 10.181], [9.192, 4.142, 10.481], [1.262, 10.152, 0.874], [5.86, 0.88, 3.158], [6.219, 1.061, 8.697], [10.271, 2.741, 3.234], [6.288, 5.211, 7.909], [7.659, 2.602, 3.652], [6.126, 8.663, 3.318], [6.679, 8.249, 6.349], [0.767, 8.058, 4.219], [2.917, 4.488, 5.784], [5.762, 10.678, 5.661], [0.383, 10.415, 6.461], [5.741, 6.378, 0.671]], "Y": [[1.91, 9.5, 2.988], [2.36, 6.59, 5.038], [0.048, 6.461, 7.514], [5.174, 4.659, 5.464], [9.848, 9.322, 1.32], [2.554, 3.592, 8.077], [9.508, 6.302, 10.718], [1.609, 6.767, 10.689], [0.815, 0.77, 10.382], [8.945, 4.05, 4.832], [7.952, 0.806, 10.274], [7.384, 6.739, 2.893], [9.903, 9.148, 5.008], [6.194, 10.014, 7.802], [4.734, 5.003, 10.046], [6.467, 2.715, 1.712], [2.264, 3.739, 1.41], [10.876, 6.385, 2.936], [9.862, 0.985, 7.026], [4.567, 1.735, 10.137]], "Zr": [[9.994, 3.529, 1.318], [3.536, 7.606, 7.937], [6.528, 7.89, 10.504], [3.99, 6.595, 2.209], [6.734, 3.179, 8.253], [3.172, 9.67, 0.158], [9.184, 8.98, 8.778], [10.195, 3.734, 8.652], [9.211, 1.033, 3.107], [2.307, 10.898, 6.41], [5.116, 8.703, 5.129], [3.755, 1.483, 3.359], [6.602, 1.412, 5.038], [6.05, 10.277, 1.955], [1.171, 3.421, 5.223], [7.614, 6.52, 7.04]]}}, "structure_relaxed_by_dft": {"cubic_cell_side_angstrom": 10.98, "positions_angstrom": {"O": [[9.381, 7.829, 6.852], [9.083, 5.024, 7.377], [0.127, 5.161, 4.79], [10.91, 7.49, 1.019], [7.073, 3.021, 6.23], [7.401, 9.645, 9.759], [3.279, 5.563, 0.579], [10.28, 2.706, 5.907], [0.585, 2.345, 0.79], [0.3, 2.002, 8.642], [0.417, 5.0, 1.202], [8.06, 7.162, 9.136], [5.205, 9.179, 0.409], [8.605, 0.423, 4.953], [5.341, 5.593, 3.415], [8.138, 7.761, 0.827], [10.713, 7.819, 9.328], [2.943, 0.265, 9.851], [2.764, 10.888, 4.524], [2.15, 1.852, 6.531], [4.393, 6.889, 6.067], [4.693, 3.124, 8.179], [3.146, 5.767, 8.725], [0.234, 5.35, 9.463], [4.244, 2.603, 1.705], [2.129, 2.655, 3.518], [6.118, 0.848, 0.522], [8.606, 1.964, 1.183], [2.714, 8.039, 1.367], [7.433, 5.737, 5.158], [5.4, 7.931, 8.798], [0.738, 4.342, 7.228], [8.074, 10.533, 1.962], [8.908, 5.103, 2.426], [3.873, 9.545, 6.957], [8.61, 2.253, 8.562], [4.843, 2.529, 4.76], [10.596, 10.475, 3.152], [6.242, 3.382, 10.429], [3.774, 10.705, 2.031], [3.554, 8.069, 3.858], [1.777, 7.557, 6.897], [2.419, 5.64, 3.005], [8.464, 10.361, 7.491], [2.686, 8.385, 9.636], [9.167, 7.852, 3.421], [3.033, 3.299, 10.249], [9.875, 10.51, 10.173], [9.198, 4.122, 10.47], [1.25, 10.145, 0.875], [5.85, 0.88, 3.163], [6.217, 1.065, 8.69], [10.279, 2.751, 3.271], [6.267, 5.198, 7.894], [7.658, 2.598, 3.644], [6.098, 8.631, 3.284], [6.677, 8.255, 6.338], [0.756, 8.048, 4.21], [2.907, 4.478, 5.768], [5.767, 10.67, 5.642], [0.381, 10.396, 6.45], [5.75, 6.387, 0.7]], "Y": [[1.894, 9.5, 2.991], [2.356, 6.577, 5.026], [0.045, 6.466, 7.493], [5.166, 4.658, 5.473], [9.835, 9.307, 1.328], [2.546, 3.585, 8.08], [9.497, 6.28, 10.712], [1.604, 6.744, 10.673], [0.819, 0.777, 10.384], [8.926, 4.064, 4.841], [7.957, 0.804, 10.256], [7.372, 6.722, 2.873], [9.88, 9.139, 4.999], [6.179, 10.013, 7.789], [4.735, 5.006, 10.035], [6.474, 2.722, 1.708], [2.278, 3.743, 1.431], [10.87, 6.381, 2.93], [9.862, 0.977, 7.024], [4.557, 1.736, 10.147]], "Zr": [[9.998, 3.525, 1.323], [3.536, 7.595, 7.924], [6.525, 7.887, 10.492], [3.996, 6.607, 2.207], [6.725, 3.167, 8.251], [3.16, 9.653, 0.166], [9.178, 8.972, 8.771], [10.188, 3.733, 8.612], [9.219, 1.032, 3.11], [2.307, 10.881, 6.424], [5.114, 8.7, 5.116], [3.754, 1.479, 3.368], [6.603, 1.423, 5.033], [6.037, 10.274, 1.949], [1.157, 3.416, 5.22], [7.592, 6.523, 7.042]]}}, "run_times": ["melt and quench on the learned potential PET-MAD-S 1.6 (with VASP's single points, to correct its pressure), 6 runs (98 to 103 atoms): 5,870 to 11,042 s each on 4 vCPUs (AMD EPYC).", "r²SCAN+rVV10 relaxation in VASP, 6 runs (98 to 103 atoms): 220 to 896 s each on 16 vCPUs (AMD EPYC, Intel Xeon).", "r²SCAN response to a field in VASP, 4 runs (98 to 103 atoms): 2,141 to 2,856 s each on 16 vCPUs (AMD EPYC).", "r²SCAN+rVV10 force constants in VASP, 4 runs (98 to 103 atoms): 301 to 606 s each on 16 vCPUs (AMD EPYC).", "r²SCAN+rVV10 elastic constants in VASP, 6 runs (98 to 103 atoms): 696 to 1,321 s each on 16 vCPUs (AMD EPYC, Intel Xeon).", "HSE06 levels in VASP, 4 runs (98 to 103 atoms): 183 to 528 s each on 16 vCPUs (AMD EPYC, Intel Xeon).", "r²SCAN optical spectrum in VASP, 4 runs (98 to 103 atoms): 965 to 1,208 s each on 16 vCPUs (AMD EPYC, Intel Xeon)."]}